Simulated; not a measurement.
{"subject": "Diffusion of Ta in place of Rh, with one Rh vacancy, along the Σ3 (112)[1-10] symmetric tilt boundary of RhAl (CsCl type)", "series": ["Vacancies, alone or with a guest, diffusing along the Σ3 (112)[1-10] symmetric tilt boundary of RhAl (CsCl type), in which the moving element changes", "Diffusion of Ta in place of Rh, with one Rh vacancy, along grain boundaries of RhAl (CsCl type), in which the boundary changes"], "method": "Plane-wave PAW r²SCAN, at a cutoff of 450 eV, with no spin–orbit coupling, zero-point energy, tunnelling or entropy. The periodic cell has 192 sites and one defect, 9.9 Å from its images. Its size is fixed, as are the atoms at its second boundary, 14.8 Å away. The perfect crystal's cell has 128 sites, and meshes that are about as dense. The perfect crystal's lowest form was also relaxed in r²SCAN in a cell of 432 sites. That changes its lowest energy by -0.13 eV in r²SCAN, and the segregation energies count from there. PBEsol and RPBE take r²SCAN's change. The perfect crystal's barriers are still the smaller cell's. A learned potential proposed the defect's forms and the hops between them, some of several atoms at once, within about 4.5 Å of the boundary. An optimiser of ours then relaxed on r²SCAN's forces the forms that might be lowest, and the forms and saddles of the lowest routes, aiming at 0.03 eV/Å, on 4 k-points and with a Gaussian smearing of 0.25 eV. Those runs had no spin. It passed by those of the host's hops that the potential, corrected by the case's DFT results, put about 0.3 eV or more under their route's top. Hops in which atoms pass from site to site in a ring round the cell, or that take an antisite about half its width from the rest of the defect, were left out. Each relaxed hop was traced from end to end, in steps that move no atom by more than about 1 Å, so a short one may have no points but its ends and its top. No frequencies were calculated. Each energy is a single point on 22 k-points, with a search for lower electronic states, extrapolated from a smearing of 0.15 eV. There the program solves a few k-points and interpolates to the rest, and the search's trials take a coarser mesh. The other methods are such single points on r²SCAN's deciding structures, on 22 k-points, scaled to their own volume of RhAl: PBEsol (360 eV, lengths × 0.9977) and RPBE (360 eV, lengths × 1.0142). Lengths, charges and moments are r²SCAN's. A route is a chain of hops that carries Ta on without end, at least partly along the named direction, and its migration barrier is its highest point over that defect's lowest form. A guest and its vacancy or extra atom travel together, within about half the cell's width, so routes on which they part are left out. Of the host's atoms only Rh was sent from site to site, so forms and routes with antisites weren't sought, though any that turned up count. They could raise or lower the barrier. Each migration barrier counts from the lowest state in its own cell, so where the boundary binds the mover it can have a higher one than the crystal and still carry more.", "known_errors": "In random cases without a gap, a second search, twice as hard and on another potential, changed the easiest direction's value by 0.03 eV on average (2% of the mean value), and by over 0.1 eV in 4 of 32, and the other direction's by 0.02 eV on average (1% of the mean value), and by over 0.1 eV in 3 of 32. In tests, mostly of metals' grain boundaries, a new search in a cell of about twice the area changed the easiest direction's value by 0.15 eV on average (8% of the mean value), and by over 0.1 eV in 7 of 12, and the other direction's by 0.13 eV on average (6% of the mean value), and by over 0.1 eV in 3 of 11. One ordered boundary or interface at 0 K isn't a real one, which is more disordered and has many routes. ", "lab_check": "Too few measurements could be compared to pass or fail our migration barriers in conducting compounds. The mean error of r²SCAN was 1.56 eV for 3 loosely measured activation energies of guests in films of TiN (205% of their size, with all of ours too high). Such measurements disagree widely, and a film may have open gaps between its grains.", "clean_boundary": {"method": "r²SCAN", "crystal": "CsCl type", "sigma": 3, "disorientation_deg": 60.0, "energy_J_m2": 0.646, "excess_volume_A": 0.18, "work_of_separation_J_m2": 3.93, "roomiest_hole_radius_A": 1.9, "roomiest_hole_radius_in_the_bulk_A": 1.67, "repeat_in_coincidence_cells": 1, "found_by": "A search of 1,212 trials on interatomic potentials, ranked by the learned PET-MAD, varied the grains' slide, the boundary's number of atoms and its repeat, at the crystal's composition. r²SCAN relaxed the lowest candidates, and this is the lowest of those that ended soundly, or the simplest that ties with it."}, "doubts": ["Some of these results are doubtful; see the notes after them."], "in_the_perfect_crystal": [{"defect": "Ta in place of Rh, with one Rh vacancy", "searched": {"PET-MAD": {"starts": 20, "forms": 4, "paths": 16}, "r²SCAN": {"forms": 3, "paths": 2}}, "forms": [{"form": "A", "Ta": {"neighbours_A": {"Al": [2.65, 2.65, 2.66, 2.66, 2.66, 2.66, 2.68, 2.68], "Rh": [2.94, 2.95, 2.99, 2.99, 3.03, 3.04]}, "next_atom_beyond_those_A": 4.19, "Voronoi_volume_A3": 14.2, "from_the_nearest_Rh_site_A": 0.06, "Bader_charge_e": -0.61, "moment_muB": 1.09}, "emptiest_Rh_site_before_it_was_emptied": {"neighbours_A": {"Al": [2.58, 2.58, 2.58, 2.58, 2.58, 2.58, 2.58, 2.58], "Rh": [2.98, 2.98, 2.98, 2.98, 2.98, 2.98]}, "next_atom_beyond_those_A": 4.21, "Voronoi_volume_A3": 13.2}, "nearest_atom_to_that_site_now_A": 2.43, "Ta_to_that_A": 4.15, "over_the_lowest_form_eV": {"r²SCAN": 0.0}}, {"form": "B", "Ta": {"neighbours_A": {"Al": [2.63, 2.63, 2.63, 2.64, 2.64, 2.64, 2.64, 2.64], "Rh": [2.95, 2.96, 2.96, 2.98, 2.98]}, "next_atom_beyond_those_A": 4.2, "Voronoi_volume_A3": 14.1, "from_the_nearest_Rh_site_A": 0.05, "Bader_charge_e": -1.42, "moment_muB": 0.97}, "emptiest_Rh_site_before_it_was_emptied": {"neighbours_A": {"Al": [2.58, 2.58, 2.58, 2.58, 2.58, 2.58, 2.58, 2.58], "Rh": [2.98, 2.98, 2.98, 2.98, 2.98, 2.98]}, "next_atom_beyond_those_A": 4.21, "Voronoi_volume_A3": 13.2}, "nearest_atom_to_that_site_now_A": 2.45, "Ta_to_that_A": 3.03, "over_the_lowest_form_eV": {"r²SCAN": 0.79}}], "main_hops": [{"hop": 1, "between_forms": ["B", "B"], "atoms_that_move_A": [["Ta", 3.08]], "Ta_at_the_top": {"neighbours_A": {"Al": [2.46, 2.46, 2.46, 2.46]}, "next_atom_beyond_those_A": 3.32, "Voronoi_volume_A3": 18.0, "Bader_charge_e": -0.7, "moment_muB": 0.57}, "top_over_its_two_ends_eV": {"r²SCAN": [2.12, 2.12]}, "top_over_the_lowest_form_eV": {"r²SCAN": 2.92}}, {"hop": 2, "between_forms": ["A", "B"], "atoms_that_move_A": [["Rh", 3.06]], "Rh_at_the_top": {"neighbours_A": {"Al": [2.33, 2.33, 2.33, 2.33]}, "next_atom_beyond_those_A": 3.25, "Voronoi_volume_A3": 17.0, "Bader_charge_e": -1.77, "moment_muB": 0.02}, "top_over_its_two_ends_eV": {"r²SCAN": [3.8, 3.01]}, "top_over_the_lowest_form_eV": {"r²SCAN": 3.8}}], "lowest_route_in_any_direction": {"hops_in_a_repeat": 5, "repeat_A": 2.98, "highest_hop": 2, "migration_barrier_eV": {"r²SCAN": 3.8, "PBEsol": 3.64, "RPBE": 3.29}}}], "at_the_boundary": [{"defect": "Ta in place of Rh, with one Rh vacancy", "searched": {"PET-MAD": {"starts": 76, "forms": 69, "paths": 301}, "r²SCAN": {"forms": 15, "paths": 11, "further_tops_looked_at": 9}}, "forms": [{"form": "A", "Ta": {"height_A": 0.01, "neighbours_A": {"Al": [2.62, 2.71, 2.72, 2.74, 2.76, 2.77, 2.77, 2.77], "Rh": [2.86, 2.87, 2.88, 2.89, 3.14, 3.17]}, "next_atom_beyond_those_A": 4.12, "Voronoi_volume_A3": 14.9, "from_the_nearest_Rh_site_A": 0.17, "Bader_charge_e": -0.18}, "emptiest_Rh_site_before_it_was_emptied": {"height_A": 1.37, "neighbours_A": {"Al": [2.5, 2.53, 2.53, 2.56, 2.6, 2.66, 2.66], "Rh": [2.75, 2.95, 2.95, 2.97, 3.03, 3.03]}, "next_atom_beyond_those_A": 3.73, "Voronoi_volume_A3": 13.7}, "nearest_atom_to_that_site_now_A": 2.41, "Ta_to_that_A": 4.4, "over_the_lowest_form_eV": {"r²SCAN": 0.0}}, {"form": "B", "Ta": {"height_A": 0.04, "neighbours_A": {"Al": [2.61, 2.68, 2.71, 2.73, 2.76, 2.76, 2.77, 2.77], "Rh": [2.83, 2.83, 2.85, 2.86, 3.16]}, "next_atom_beyond_those_A": 4.05, "Voronoi_volume_A3": 14.7, "from_the_nearest_Rh_site_A": 0.24, "Bader_charge_e": -0.68}, "emptiest_Rh_site_before_it_was_emptied": {"height_A": 2.51, "neighbours_A": {"Al": [2.56, 2.56, 2.57, 2.57, 2.59, 2.59, 2.59, 2.65], "Rh": [2.95, 2.95, 2.98, 2.98, 3.0, 3.05]}, "next_atom_beyond_those_A": 4.19, "Voronoi_volume_A3": 13.3}, "nearest_atom_to_that_site_now_A": 2.41, "Ta_to_that_A": 3.22, "over_the_lowest_form_eV": {"r²SCAN": 0.59}}, {"form": "C", "Ta": {"height_A": 1.27, "neighbours_A": {"Rh": [2.48, 2.59, 2.6, 2.65, 2.67], "Al": [2.71, 2.72, 2.93, 2.96, 2.98, 3.05, 3.12]}, "next_atom_beyond_those_A": 3.59, "Voronoi_volume_A3": 15.5, "from_the_nearest_Rh_site_A": 2.47, "Bader_charge_e": 1.1}, "antisites": ["Al on Rh, 4.2 Å from the empty site", "Ta on Al, 2.6 Å from the empty site"], "element_of_the_empty_site": "Rh", "emptiest_Rh_site_before_it_was_emptied": {"height_A": 1.37, "neighbours_A": {"Al": [2.5, 2.53, 2.53, 2.56, 2.6, 2.66, 2.66], "Rh": [2.75, 2.95, 2.95, 2.97, 3.03, 3.03]}, "next_atom_beyond_those_A": 3.73, "Voronoi_volume_A3": 13.7}, "nearest_atom_to_that_site_now_A": 0.14, "Ta_to_that_A": 2.69, "host_atoms_well_off_their_sites": 1, "over_the_lowest_form_eV": {"r²SCAN": 0.75}}, {"form": "D", "Ta": {"height_A": 2.37, "neighbours_A": {"Rh": [2.61, 2.94, 2.97, 2.98, 3.1, 3.13], "Al": [2.67, 2.69, 2.7, 2.71, 2.71, 2.73, 2.76, 2.77]}, "next_atom_beyond_those_A": 4.05, "Voronoi_volume_A3": 14.6, "from_the_nearest_Rh_site_A": 0.19, "Bader_charge_e": 0.14, "moment_muB": 0.41}, "emptiest_Rh_site_before_it_was_emptied": {"height_A": 1.37, "neighbours_A": {"Al": [2.5, 2.53, 2.53, 2.56, 2.6, 2.66, 2.66], "Rh": [2.75, 2.95, 2.95, 2.97, 3.03, 3.03]}, "next_atom_beyond_those_A": 3.73, "Voronoi_volume_A3": 13.7}, "nearest_atom_to_that_site_now_A": 2.14, "Ta_to_that_A": 4.12, "over_the_lowest_form_eV": {"r²SCAN": 0.96}}, {"form": "E", "Ta": {"height_A": 2.4, "neighbours_A": {"Rh": [2.66, 2.67, 2.96, 3.11, 3.13, 3.13], "Al": [2.68, 2.72, 2.72, 2.72, 2.72, 2.77, 2.78, 2.89]}, "next_atom_beyond_those_A": 4.01, "Voronoi_volume_A3": 14.8, "from_the_nearest_Rh_site_A": 0.25, "Bader_charge_e": 0.32, "moment_muB": 0.4}, "emptiest_Rh_site_before_it_was_emptied": {"height_A": 2.51, "neighbours_A": {"Al": [2.56, 2.56, 2.57, 2.57, 2.59, 2.59, 2.59, 2.65], "Rh": [2.95, 2.95, 2.98, 2.98, 3.0, 3.05]}, "next_atom_beyond_those_A": 4.19, "Voronoi_volume_A3": 13.3}, "nearest_atom_to_that_site_now_A": 2.16, "Ta_to_that_A": 4.93, "over_the_lowest_form_eV": {"r²SCAN": 1.41}}, {"form": "F", "Ta": {"height_A": 2.43, "neighbours_A": {"Al": [2.64, 2.67, 2.69, 2.69, 2.7, 2.7, 2.7, 2.74], "Rh": [2.75, 2.77, 3.04, 3.07, 3.07]}, "next_atom_beyond_those_A": 4.1, "Voronoi_volume_A3": 14.6, "from_the_nearest_Rh_site_A": 0.14, "Bader_charge_e": -0.56}, "emptiest_Rh_site_before_it_was_emptied": {"height_A": 0.0, "neighbours_A": {"Al": [2.57, 2.59, 2.62, 2.62, 2.64, 2.64, 2.64, 2.64], "Rh": [3.03, 3.03, 3.03, 3.03, 3.05, 3.05]}, "next_atom_beyond_those_A": 4.21, "Voronoi_volume_A3": 14.0}, "nearest_atom_to_that_site_now_A": 2.49, "Ta_to_that_A": 3.05, "over_the_lowest_form_eV": {"r²SCAN": 2.16}}], "main_hops": [{"hop": 1, "between_forms": ["D", "C"], "atoms_that_move_A": [["Ta", 2.34], ["Al", 2.16]], "Ta_at_the_top": {"height_A": 1.71, "neighbours_A": {"Rh": [2.44, 2.56, 2.58, 3.06], "Al": [2.7, 2.71, 2.79, 2.82, 3.07]}, "next_atom_beyond_those_A": 3.22, "Voronoi_volume_A3": 16.7, "Bader_charge_e": 0.88, "moment_muB": 0.21}, "top_over_its_two_ends_eV": {"r²SCAN": [1.38, 1.59]}, "top_over_the_lowest_form_eV": {"r²SCAN": 2.34}}, {"hop": 2, "between_forms": ["one that isn't listed", "C"], "atoms_that_move_A": [["Rh", 2.97]], "Rh_at_the_top": {"height_A": 1.81, "neighbours_A": {"Al": [2.26, 2.34, 2.43, 2.52], "Ta": [2.41]}, "next_atom_beyond_those_A": 2.99, "Voronoi_volume_A3": 15.4, "Bader_charge_e": -1.97}, "top": "A saddle that converged only to 0.09 eV/Å.", "top_over_the_lowest_form_eV": {"r²SCAN": 3.47}}, {"hop": 3, "between_forms": ["D", "E"], "atoms_that_move_A": [["Rh", 2.99]], "Rh_at_the_top": {"height_A": 1.66, "neighbours_A": {"Al": [2.32, 2.35, 2.42, 2.49, 2.69]}, "next_atom_beyond_those_A": 2.95, "Voronoi_volume_A3": 15.6}, "top_over_its_two_ends_eV": {"r²SCAN": [2.54, 2.09]}, "top_over_the_lowest_form_eV": {"r²SCAN": 3.5}}, {"hop": 4, "between_forms": ["one that isn't listed", "one that isn't listed"], "atoms_that_move_A": [["Rh", 3.08]], "Rh_at_the_top": {"height_A": 1.16, "neighbours_A": {"Al": [2.36, 2.36, 2.38, 2.4]}, "next_atom_beyond_those_A": 3.05, "Voronoi_volume_A3": 17.4, "Bader_charge_e": -2.02, "moment_muB": 0.07}, "top_over_the_lowest_form_eV": {"r²SCAN": 4.04}}, {"hop": 5, "between_forms": ["B", "F"], "atoms_that_move_A": [["Ta", 3.23]], "Ta_at_the_top": {"height_A": 1.33, "neighbours_A": {"Al": [2.49, 2.5, 2.5, 2.55]}, "next_atom_beyond_those_A": 3.24, "Voronoi_volume_A3": 18.7, "Bader_charge_e": -0.85, "moment_muB": 0.33}, "top_over_its_two_ends_eV": {"r²SCAN": [3.54, 1.98]}, "top_over_the_lowest_form_eV": {"r²SCAN": 4.13}}], "lowest_route_along_[1-10]": {"hops_in_a_repeat": 6, "repeat_A": {"[1-10]": 4.21, "[11-1]": 0.0}, "highest_hop": 3, "migration_barrier_eV": {"r²SCAN": 3.5, "PBEsol": 3.39, "RPBE": 3.06}}, "lowest_route_along_[11-1]": {"hops_in_a_repeat": 13, "repeat_A": {"[1-10]": 4.21, "[11-1]": 5.16}, "highest_hop": 5, "migration_barrier_eV": {"r²SCAN": 4.13, "PBEsol": 4.05, "RPBE": 3.75}}}], "result": {"in the perfect crystal": {"migration_barrier_eV": {"r²SCAN": 3.8, "PBEsol": 3.64, "RPBE": 3.29}}, "along [1-10]": {"migration_barrier_eV": {"r²SCAN": 3.5, "PBEsol": 3.39, "RPBE": 3.06}}, "along [11-1]": {"migration_barrier_eV": {"r²SCAN": 4.13, "PBEsol": 4.05, "RPBE": 3.75}}, "segregation_energy_eV_negative_if_bound": {"r²SCAN": -1.12, "PBEsol": -1.11, "RPBE": -1.03}, "easiest_top_over_the_lowest_state_in_the_perfect_crystal_eV": {"r²SCAN": 2.38, "PBEsol": 2.29, "RPBE": 2.03}, "easiest_direction_less_the_perfect_crystal_eV": {"r²SCAN": -0.3, "PBEsol": -0.25, "RPBE": -0.23}, "agreement": "The methods agree on the sign. In r²SCAN, PBEsol and RPBE the migration barrier is lower along the boundary. They span 0.07 eV, or 23% of the largest.", "with_the_segregation_energy_counted": {"about": "That difference plus the segregation energy is the change in the activation energy of the flux that this defect carries, while it's dilute and in equilibrium with the perfect crystal. A strongly bound one soon fills its sites, and then gains less. Another defect may carry more.", "easiest_direction_less_the_perfect_crystal_eV": {"r²SCAN": -1.43, "PBEsol": -1.35, "RPBE": -1.26}, "agreement": "The methods agree on the sign. In r²SCAN, PBEsol and RPBE that flux has a lower activation energy along the boundary. They span 0.17 eV, or 12% of the largest."}, "log10_rates": {"about": "The common logarithm of (kT/h) exp(−E/kT), per second, with that migration barrier as E. The prefactor is assumed, and entropies and correlation are left out, so it may be off by a few powers of ten. It's for a defect that is already there.", "at_100_C": {"easiest direction": {"r²SCAN": -34.4, "PBEsol": -32.9, "RPBE": -28.4, "spread": 6.0}, "perfect crystal": {"r²SCAN": -38.4, "PBEsol": -36.3, "RPBE": -31.5, "spread": 6.9}}, "at_400_C": {"easiest direction": {"r²SCAN": -13.1, "PBEsol": -12.2, "RPBE": -9.8, "spread": 3.3}, "perfect crystal": {"r²SCAN": -15.3, "PBEsol": -14.1, "RPBE": -11.5, "spread": 3.8}}}}, "structures": {"of": "Ta in place of Rh, with one Rh vacancy, at the boundary, relaxed in r²SCAN", "cell_A": [[8.4246, 5.159, 0.0], [-8.4246, 5.159, 0.0], [0.0, 0.0, 29.5467]], "boundary_at_z_A": 14.77, "symbols": "Al Al Al Al Al Al Al Al Al Al Al Al Rh Rh Rh Rh Rh Rh Rh Rh Rh Rh Rh Rh Al Al Al Al Al Al Al Al Al Al Al Al Al Al Al Al Al Al Al Al Al Al Al Al Al Al Al Al Al Al Al Al Al Al Al Al Al Al Al Al Al Al Al Al Al Al Al Al Al Al Al Al Al Al Al Al Al Al Al Al Al Al Al Al Al Al Al Al Al Al Al Al Al Al Al Al Al Al Al Al Al Al Al Al Rh Rh Rh Rh Rh Rh Rh Rh Rh Rh Rh Rh Rh Rh Rh Rh Rh Rh Rh Rh Rh Rh Rh Rh Rh Rh Rh Rh Rh Rh Rh Rh Rh Rh Rh Rh Rh Rh Rh Rh Rh Rh Rh Rh Rh Rh Rh Rh Rh Rh Rh Rh Rh Rh Rh Rh Rh Rh Rh Rh Rh Rh Rh Rh Rh Rh Rh Rh Rh Rh Rh Rh Rh Rh Rh Rh Rh Rh Rh Rh Rh Rh Ta", "lowest_form_A": [[-2.11, 5.2, 0.0], [-4.21, 6.93, 1.34], [-4.21, 6.93, 28.21], [2.11, 0.04, 0.0], [0.0, 1.77, 1.34], [0.0, 1.77, 28.21], [2.11, 5.2, 0.0], [0.0, 6.93, 1.34], [0.0, 6.93, 28.21], [6.32, 5.2, 0.0], [4.21, 6.93, 1.34], [4.21, 6.93, 28.21], [-2.11, 7.79, 0.0], [-4.21, 9.49, 1.37], [-4.21, 9.49, 28.17], [2.11, 2.63, 0.0], [0.0, 4.33, 1.37], [0.0, 4.33, 28.17], [2.11, 7.79, 0.0], [0.0, 9.49, 1.37], [0.0, 9.49, 28.17], [6.32, 7.79, 0.0], [4.21, 9.49, 1.37], [4.21, 9.49, 28.17], [-2.1, 8.62, 2.48], [-4.21, 5.17, 3.73], [-2.1, 6.88, 4.94], [-4.21, 8.59, 6.18], [-2.1, 5.14, 7.37], [-4.22, 6.85, 8.6], [-2.11, 8.58, 9.82], [-4.21, 10.28, 11.05], [-2.1, 6.82, 12.14], [-4.25, 8.6, 13.41], [-2.09, 10.26, 14.75], [-4.23, 8.66, 16.11], [-2.09, 6.88, 17.4], [-4.2, 10.34, 18.5], [-2.1, 8.63, 19.72], [-4.21, 6.9, 20.95], [-2.1, 5.18, 22.18], [-4.21, 8.62, 23.37], [-2.1, 6.9, 24.6], [-4.21, 5.18, 25.82], [-2.1, 8.62, 27.06], [2.11, 3.46, 2.48], [0.0, 0.01, 3.73], [2.11, 1.72, 4.95], [0.0, 3.44, 6.17], [2.11, -0.01, 7.4], [0.01, 1.7, 8.61], [2.1, 3.42, 9.83], [0.01, 5.13, 11.05], [2.06, 1.65, 12.35], [0.01, 3.27, 13.45], [2.05, 5.16, 14.77], [0.02, 3.4, 16.11], [2.12, 1.72, 17.22], [0.01, 5.17, 18.5], [2.11, 3.46, 19.72], [0.01, 1.74, 20.94], [2.11, 0.02, 22.16], [0.0, 3.46, 23.38], [2.11, 1.74, 24.6], [0.0, 0.03, 25.82], [2.11, 3.46, 27.06], [2.11, 8.62, 2.48], [0.0, 5.17, 3.73], [2.11, 6.88, 4.94], [0.0, 8.6, 6.18], [2.11, 5.15, 7.39], [0.01, 6.86, 8.6], [2.12, 8.57, 9.83], [0.01, 10.32, 11.13], [2.1, 6.84, 12.3], [0.04, 8.65, 13.41], [2.17, 10.34, 14.75], [0.06, 8.63, 16.1], [2.09, 6.88, 17.24], [0.01, 10.35, 18.46], [2.12, 8.62, 19.72], [0.01, 6.9, 20.95], [2.11, 5.18, 22.16], [0.0, 8.62, 23.37], [2.11, 6.9, 24.6], [0.0, 5.18, 25.82], [2.11, 8.62, 27.06], [6.32, 8.62, 2.48], [4.22, 5.17, 3.73], [6.32, 6.88, 4.94], [4.22, 8.59, 6.17], [6.33, 5.14, 7.39], [4.22, 6.85, 8.6], [6.33, 8.56, 9.82], [4.22, 10.27, 11.04], [6.38, 6.8, 12.33], [4.21, 8.54, 13.41], [6.34, 10.06, 14.76], [4.21, 8.6, 16.11], [6.34, 6.87, 17.24], [4.22, 10.33, 18.5], [6.33, 8.61, 19.72], [4.22, 6.9, 20.94], [6.33, 5.18, 22.16], [4.22, 8.62, 23.37], [6.32, 6.9, 24.6], [4.22, 5.18, 25.82], [6.32, 8.62, 27.07], [-2.1, 6.05, 2.51], [-4.21, 7.74, 3.78], [-2.1, 9.46, 4.96], [-4.21, 6.01, 6.17], [-2.1, 7.72, 7.38], [-4.21, 9.44, 8.6], [-2.1, 5.98, 9.78], [-4.23, 7.69, 10.98], [-2.11, 9.4, 12.25], [-4.14, 6.01, 13.38], [-4.12, 6.07, 16.16], [-2.09, 9.46, 17.27], [-4.21, 7.76, 18.55], [-2.1, 6.02, 19.76], [-4.2, 9.48, 20.95], [-2.1, 7.76, 22.17], [-4.21, 6.04, 23.37], [-2.1, 9.48, 24.59], [-4.21, 7.76, 25.77], [-2.1, 6.06, 27.04], [2.11, 0.89, 2.51], [0.0, 2.58, 3.78], [2.11, 4.3, 4.96], [0.0, 0.85, 6.18], [2.11, 2.57, 7.39], [0.01, 4.29, 8.58], [2.1, 0.83, 9.83], [0.01, 2.55, 11.01], [2.09, 4.25, 12.26], [2.14, 2.58, 14.78], [0.03, 0.84, 16.07], [2.11, 4.3, 17.3], [0.01, 2.6, 18.55], [2.11, 0.88, 19.72], [0.01, 4.32, 20.96], [2.11, 2.6, 22.16], [0.01, 0.88, 23.37], [2.11, 4.32, 24.59], [0.0, 2.6, 25.77], [2.11, 0.9, 27.04], [2.11, 6.05, 2.51], [0.0, 7.75, 3.77], [2.11, 9.46, 4.96], [0.01, 6.01, 6.17], [2.11, 7.72, 7.39], [0.01, 9.44, 8.6], [2.11, 5.99, 9.82], [0.01, 7.72, 10.99], [2.12, 9.41, 12.25], [-0.06, 6.02, 13.39], [2.13, 7.74, 14.76], [-0.06, 6.05, 16.16], [2.12, 9.47, 17.28], [0.02, 7.76, 18.56], [2.11, 6.04, 19.73], [0.01, 9.48, 20.94], [2.11, 7.76, 22.16], [0.01, 6.04, 23.38], [2.11, 9.48, 24.59], [0.0, 7.76, 25.77], [2.11, 6.06, 27.04], [6.32, 6.05, 2.51], [4.21, 7.74, 3.78], [6.32, 9.46, 4.95], [4.22, 6.01, 6.18], [6.32, 7.72, 7.39], [4.22, 9.44, 8.59], [6.34, 5.98, 9.83], [4.24, 7.7, 10.98], [6.34, 9.37, 12.25], [4.21, 6.0, 13.39], [6.28, 7.64, 14.78], [4.19, 6.05, 16.15], [6.33, 9.43, 17.3], [4.22, 7.76, 18.55], [6.33, 6.03, 19.72], [4.22, 9.48, 20.96], [6.32, 7.76, 22.16], [4.22, 6.03, 23.37], [6.32, 9.48, 24.6], [4.22, 7.76, 25.77], [6.32, 6.06, 27.04], [-2.09, 7.52, 14.76]], "top_of_the_easiest_route_A": [[-2.11, 5.2, 0.0], [-4.21, 6.93, 1.34], [-4.21, 6.93, 28.21], [2.11, 0.04, 0.0], [0.0, 1.77, 1.34], [0.0, 1.77, 28.21], [2.11, 5.2, 0.0], [0.0, 6.93, 1.34], [0.0, 6.93, 28.21], [6.32, 5.2, 0.0], [4.21, 6.93, 1.34], [4.21, 6.93, 28.21], [-2.11, 7.79, 0.0], [-4.21, 9.49, 1.37], [-4.21, 9.49, 28.17], [2.11, 2.63, 0.0], [0.0, 4.33, 1.37], [0.0, 4.33, 28.17], [2.11, 7.79, 0.0], [0.0, 9.49, 1.37], [0.0, 9.49, 28.17], [6.32, 7.79, 0.0], [4.21, 9.49, 1.37], [4.21, 9.49, 28.17], [-2.11, 8.62, 2.48], [-4.22, 5.16, 3.73], [-2.12, 6.87, 4.93], [-4.23, 8.59, 6.16], [-2.12, 5.13, 7.37], [-4.23, 6.84, 8.62], [-2.13, 8.55, 9.79], [-4.36, 10.28, 10.9], [-2.04, 6.64, 12.17], [-4.14, 7.08, 13.63], [-2.0, 10.37, 14.97], [-4.18, 8.68, 15.88], [-2.07, 6.92, 17.28], [-4.18, 10.35, 18.48], [-2.08, 8.63, 19.74], [-4.18, 6.92, 20.93], [-2.08, 5.19, 22.17], [-4.19, 8.63, 23.37], [-2.09, 6.9, 24.61], [-4.2, 5.19, 25.82], [-2.1, 8.63, 27.07], [2.1, 3.45, 2.48], [-0.01, 0.01, 3.73], [2.1, 1.71, 4.94], [-0.02, 3.42, 6.18], [2.1, -0.04, 7.39], [-0.03, 1.67, 8.6], [2.08, 3.38, 9.83], [-0.05, 5.04, 11.06], [2.02, 1.66, 12.24], [-0.09, 3.42, 13.4], [2.06, 5.09, 14.76], [0.05, 3.45, 16.14], [2.19, 1.75, 17.23], [0.05, 5.18, 18.54], [2.15, 3.47, 19.71], [0.03, 1.75, 20.96], [2.13, 0.03, 22.16], [0.02, 3.47, 23.38], [2.12, 1.74, 24.6], [0.01, 0.03, 25.82], [2.11, 3.47, 27.07], [2.1, 8.61, 2.48], [-0.01, 5.16, 3.72], [2.1, 6.87, 4.94], [-0.01, 8.59, 6.17], [2.08, 5.12, 7.38], [-0.03, 6.84, 8.58], [2.1, 8.55, 9.85], [0.0, 10.22, 11.07], [2.05, 6.76, 12.27], [0.11, 8.55, 13.45], [2.13, 10.28, 14.74], [0.04, 8.64, 16.17], [2.17, 6.91, 17.3], [0.04, 10.35, 18.52], [2.14, 8.64, 19.73], [0.03, 6.91, 20.96], [2.13, 5.19, 22.17], [0.02, 8.63, 23.38], [2.12, 6.9, 24.61], [0.01, 5.19, 25.82], [2.11, 8.63, 27.07], [6.32, 8.61, 2.48], [4.21, 5.17, 3.73], [6.31, 6.87, 4.95], [4.2, 8.58, 6.18], [6.3, 5.14, 7.4], [4.2, 6.84, 8.62], [6.29, 8.58, 9.91], [4.2, 10.31, 11.01], [6.31, 7.05, 12.33], [4.07, 7.88, 13.63], [6.55, 10.34, 15.01], [4.28, 8.65, 16.1], [6.35, 6.9, 17.3], [4.25, 10.37, 18.48], [6.36, 8.63, 19.75], [4.24, 6.91, 20.95], [6.34, 5.19, 22.17], [4.23, 8.63, 23.38], [6.33, 6.9, 24.61], [4.22, 5.19, 25.82], [6.32, 8.63, 27.07], [-2.11, 6.05, 2.51], [-4.22, 7.74, 3.77], [-2.12, 9.46, 4.94], [-4.23, 6.0, 6.17], [-2.13, 7.73, 7.34], [-4.24, 9.42, 8.55], [-2.12, 5.97, 9.75], [-4.21, 7.72, 11.05], [-1.94, 7.76, 14.79], [-4.14, 6.04, 16.0], [-2.09, 9.46, 17.32], [-4.17, 7.77, 18.5], [-2.08, 6.05, 19.74], [-4.18, 9.49, 20.94], [-2.08, 7.77, 22.17], [-4.19, 6.04, 23.37], [-2.09, 9.49, 24.6], [-4.2, 7.76, 25.77], [-2.1, 6.06, 27.04], [2.1, 0.89, 2.51], [-0.01, 2.58, 3.78], [2.09, 4.29, 4.95], [-0.01, 0.83, 6.18], [2.09, 2.54, 7.39], [-0.03, 4.25, 8.6], [2.11, 0.79, 9.81], [-0.02, 2.49, 10.97], [2.03, 4.2, 12.26], [-0.04, 0.81, 13.38], [2.05, 2.5, 14.76], [0.05, 0.9, 16.19], [2.16, 4.3, 17.27], [0.04, 2.62, 18.57], [2.15, 0.9, 19.72], [0.03, 4.34, 20.96], [2.13, 2.61, 22.16], [0.02, 0.88, 23.38], [2.12, 4.33, 24.6], [0.01, 2.6, 25.78], [2.11, 0.9, 27.04], [2.1, 6.05, 2.51], [-0.0, 7.74, 3.77], [2.1, 9.45, 4.95], [-0.01, 5.99, 6.17], [2.09, 7.71, 7.38], [-0.01, 9.42, 8.6], [2.04, 5.97, 9.78], [-0.04, 7.68, 10.99], [2.19, 9.37, 12.31], [-0.01, 5.98, 13.42], [2.03, 7.69, 14.88], [0.06, 6.06, 16.23], [2.17, 9.49, 17.29], [0.04, 7.78, 18.58], [2.15, 6.05, 19.74], [0.03, 9.5, 20.96], [2.13, 7.77, 22.17], [0.02, 6.04, 23.38], [2.12, 9.49, 24.6], [0.01, 7.76, 25.77], [2.11, 6.06, 27.04], [6.32, 6.05, 2.51], [4.2, 7.74, 3.77], [6.31, 9.45, 4.95], [4.2, 6.0, 6.17], [6.3, 7.71, 7.39], [4.21, 9.41, 8.6], [6.3, 5.96, 9.86], [4.18, 7.67, 11.07], [5.27, 9.79, 13.12], [4.24, 5.5, 13.37], [6.44, 7.74, 14.89], [4.24, 6.08, 16.1], [6.35, 9.48, 17.36], [4.25, 7.78, 18.55], [6.34, 6.04, 19.74], [4.24, 9.5, 20.95], [6.34, 7.77, 22.17], [4.23, 6.04, 23.37], [6.33, 9.49, 24.6], [4.22, 7.76, 25.77], [6.32, 6.06, 27.04], [-2.35, 9.33, 12.48]]}, "notes_on_the_results": {"doubts": ["For Ta in place of Rh, with one Rh vacancy, at the boundary: its route along [1-10] passes a form with an atom on another element's site, and such routes weren't sought systematically.", "For Ta in place of Rh, with one Rh vacancy, at the boundary: its route along [11-1] passes a form with an atom on another element's site, and such routes weren't sought systematically.", "For Ta in place of Rh, with one Rh vacancy, in the perfect crystal: the final single point at its lowest form is magnetic, which lowers it by 0.10 eV in r²SCAN, and it wasn't relaxed in that state."]}, "run_times": ["search for forms and paths on the learned potential PET-MAD (191 atoms): 2,439 s on 16 vCPUs (Intel Xeon).", "force constants on the learned potential PET-MAD, from which DFT's optimiser starts, 9 runs (191 atoms): 44 to 357 s each on 8 vCPUs (AMD EPYC, Intel Xeon).", "r²SCAN relaxations of forms, paths and saddles in the DFT code, 11 runs (191 atoms): 13 to 145 s each on one H100.", "search for forms and paths on the learned potential PET-MAD, 10 runs (127 to 191 atoms): 4 to 1,944 s each on 8 vCPUs (AMD EPYC, Intel Xeon).", "r²SCAN single point, with a search for lower electronic states, in the DFT code, 18 runs (127 to 432 atoms): 28 to 126 s each on one H100.", "PBEsol stresses of the perfect crystal, for its lattice, in the DFT code (2 atoms): 10 s on 16 vCPUs (AMD EPYC).", "PBEsol single point, with a search for lower electronic states, in the DFT code, 6 runs (127 to 191 atoms): 20 to 29 s each on one H100.", "RPBE stresses of the perfect crystal, for its lattice, in the DFT code (2 atoms): 8 s on 16 vCPUs (AMD EPYC).", "RPBE single point, with a search for lower electronic states, in the DFT code, 6 runs (127 to 191 atoms): 25 to 42 s each on one H100.", "r²SCAN single point, with a search for lower electronic states, in the DFT code, 2 runs (128 to 192 atoms): 207 to 923 s each on 16 vCPUs (AMD EPYC).", "PBEsol single point, with a search for lower electronic states, in the DFT code, 2 runs (128 to 192 atoms): 87 to 437 s each on 16 vCPUs (AMD EPYC).", "RPBE single point, with a search for lower electronic states, in the DFT code, 2 runs (128 to 192 atoms): 80 to 378 s each on 16 vCPUs (AMD EPYC).", "r²SCAN relaxations of forms, paths and saddles in the DFT code, 5 runs (127 atoms): 378 to 986 s each on 8 vCPUs (AMD EPYC 9755).", "r²SCAN relaxation (127 atoms): 485 s on 8 vCPUs (AMD EPYC 9755).", "r²SCAN relaxation (431 atoms): 29 s on one H100."]}